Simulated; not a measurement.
{"formula": "BaAs2", "space_group": "Pc", "property": "Seebeck coefficient against doping and temperature", "of": {"carriers": "electrons"}, "method": {"name": "Boltzmann equation at a constant relaxation time, on r²SCAN's bands with spin–orbit coupling and without rVV10", "program": "The DFT code and BoltzTraP2 26.3.1", "known_error": "In our tests on 18 doped crystals with gaps under 1 eV in r²SCAN, it missed 76 measured coefficients by 24 μV/K in the median, and nine in ten by under 100. Our checks add no k-points between the lines that a note describes, so a value can occasionally be off by several times what they show, above all where many bands cross near an edge, as in a supercell."}, "notes": ["The undoped values hang on the gap, and the coefficient above all on the assumption that electrons and holes have the same relaxation time. At 300 K they hold only for a perfect crystal, since a real one's defects can outnumber so few carriers.", "Each mass is that of one parabolic band with as many electrons and the same conductivity or Seebeck coefficient. Those are of the electrons alone, and count the undoped crystal's own among them.", "The values without an axis are for grains of all orientations side by side. In so low a symmetry the axes are the conductivity's principal ones, which are found anew at each doping and temperature.", "While one sign of carrier conducts, the coefficient depends on how the relaxation time changes with energy, and not on its length. The second set of values has scattering in proportion to the density of states, which in doped crystals missed measurements by more, nearly always falling short, and sometimes had the wrong sign.", "Doping only moves the Fermi level in the static crystal's bands, which is crude at 10²¹ per cm³. Phonon drag and polarons are left out, and whether the crystal can be so doped or so heated isn't calculated."], "caution": "Some of these results are doubtful; see the notes after them.", "structure": {"cell": {"a": 6.58, "b": 12.606, "c": 8.099, "beta": 127.96}, "sites": [["Ba", "2a", 0, 0.0771, 0], ["Ba", "2a", 0.2791, 0.2741, 0.5697], ["Ba", "2a", 0.5516, 0.4163, 0.2027], ["As", "2a", 0.1051, 0.4885, 0.2394], ["As", "2a", 0.4305, 0.0777, 0.9055], ["As", "2a", 0.5727, 0.1083, 0.4622], ["As", "2a", 0.7189, 0.155, 0.2526], ["As", "2a", 0.8529, 0.3439, 1.0026], ["As", "2a", 0.898, 0.3467, 0.7138]], "relaxed_in": "r²SCAN+rVV10", "starting_structure": "a measured one from the Crystallography Open Database"}, "values": {"net_doping_per_cm3": [1e+18, 1e+19, 1e+20, 1e+21], "seebeck_coefficient_microvolt_per_K": {"300 K": [-458, -263, -97, -54], "600 K": [-344, -354, -180, -88], "900 K": [-151, -243, -241, -108]}, "seebeck_coefficient_with_scattering_by_density_of_states_microvolt_per_K": {"300 K": [-411, -217, -51, -15], "600 K": [-427, -291, -106, -21], "900 K": [-288, -280, -156, -34]}, "seebeck_coefficient_by_axis_microvolt_per_K": {"best conducting": {"300 K": [-463, -269, -105, -56], "600 K": [-344, -368, -196, -89], "900 K": [-157, -254, -256, -110]}, "second": {"300 K": [-441, -245, -70, -38], "600 K": [-326, -313, -193, -72], "900 K": [-149, -243, -243, -93]}, "third": {"300 K": [-473, -278, -112, -81], "600 K": [-367, -372, -131, -112], "900 K": [-136, -214, -199, -128]}}, "conductivity_over_relaxation_time_1e18_per_ohm_m_s": {"300 K": [0.037, 0.37, 3.3, 21], "600 K": [0.06, 0.32, 2.9, 20], "900 K": [0.42, 0.52, 2.5, 19]}, "conductivity_over_relaxation_time_by_axis_1e18_per_ohm_m_s": {"best conducting": {"300 K": [0.052, 0.52, 4.9, 40], "600 K": [0.09, 0.48, 4.5, 38], "900 K": [0.67, 0.84, 4.1, 34]}, "second": {"300 K": [0.039, 0.38, 2.9, 15], "600 K": [0.049, 0.26, 2.1, 15], "900 K": [0.3, 0.38, 1.8, 13]}, "third": {"300 K": [0.022, 0.22, 2.3, 6.6], "600 K": [0.04, 0.22, 2.0, 7.7], "900 K": [0.27, 0.34, 1.5, 8.2]}}, "undoped_seebeck_coefficient_microvolt_per_K": {"300 K": -364, "600 K": -195, "900 K": -136}, "undoped_seebeck_coefficient_with_scattering_by_density_of_states_microvolt_per_K": {"300 K": -866, "600 K": -439, "900 K": -288}, "undoped_seebeck_coefficient_by_axis_microvolt_per_K": {"best conducting": {"300 K": -319, "600 K": -182, "900 K": -142}, "second": {"300 K": -390, "600 K": -198, "900 K": -135}, "third": {"300 K": -431, "600 K": -220, "900 K": -123}}, "undoped_conductivity_over_relaxation_time_1e18_per_ohm_m_s": {"300 K": 0.0001, "600 K": 0.045, "900 K": 0.41}, "undoped_conductivity_over_relaxation_time_by_axis_1e18_per_ohm_m_s": {"best conducting": {"300 K": 0.00015, "600 K": 0.069, "900 K": 0.66}, "second": {"300 K": 0.0001, "600 K": 0.036, "900 K": 0.3}, "third": {"300 K": 5.8e-05, "600 K": 0.03, "900 K": 0.27}}, "undoped_carriers_of_each_sign_per_cm3": {"300 K": 1900000000000000.0, "600 K": 1e+18, "900 K": 1.1e+19}, "fermi_level_above_the_conduction_band_bottom_eV": {"300 K": [-0.07, -0.01, 0.09, 0.31], "600 K": [-0.18, -0.09, 0.06, 0.29], "900 K": [-0.18, -0.15, 0.0, 0.27]}, "conductivity_mass_in_electron_masses": {"300 K": [0.75, 0.76, 0.84, 1.4], "600 K": [0.89, 0.9, 0.99, 1.4], "900 K": [1.1, 1.1, 1.1, 1.5]}, "seebeck_mass_in_electron_masses": {"300 K": [0.76, 0.75, 0.74, 1.8], "600 K": [0.81, 0.82, 0.87, 1.5], "900 K": [0.97, 0.97, 1.0, 1.3]}, "highest_power_factor_over_relaxation_time_1e10_W_per_m_K2_s": {"300 K": 6.1, "600 K": 15, "900 K": 23}, "doping_at_that_power_factor_per_cm3": {"300 K": 1e+21, "600 K": 1e+21, "900 K": 7e+20}, "seebeck_coefficient_at_that_power_factor_microvolt_per_K": {"300 K": -54, "600 K": -88, "900 K": -125}, "with_a_coefficient_of_at_least_100_microvolt_per_K": {"highest_power_factor_over_relaxation_time_1e10_W_per_m_K2_s": {"300 K": 3.5, "600 K": 14}, "doping_at_that_power_factor_per_cm3": {"300 K": 5e+19, "600 K": 7e+20}, "seebeck_coefficient_at_that_power_factor_microvolt_per_K": {"300 K": -145, "600 K": -101}}, "gap_of_these_bands_eV": 0.53}, "ground_state": {"method": "r²SCAN+rVV10", "program": "dft", "energy_above_hull_meV_per_atom": 0, "magnetic_order": "none"}, "notes_on_the_results": {"notes": ["The undoped crystal's own electrons and holes change the coefficient by 10 μV/K or more up to 10¹⁸ per cm³ at 600 K and up to 10¹⁹ at 900 K, and the second set's often at heavier doping and lower temperature too. Those values hang on the gap, and on giving electrons and holes the same relaxation time. r²SCAN usually makes a gap too narrow. HSE06 gives these bands a gap of 0.82 eV.", "The bands have a gap of 0.53 eV, against a gap of 0.54 eV without spin–orbit coupling.", "The sums count the calculated bands' states within 1.2 eV of the band edges, with BoltzTraP2's limit on the Fermi function's argument (fd._FD_XMAX) set to 60. For the second set, our script finds the mean squared velocity at each energy in bins of 0.005 meV, on up to eight randomly shifted k-meshes.", "BoltzTraP2 interpolated the bands from 918 k-points that symmetry leaves distinct, and misses further points near the edges by about 1 meV. The crystal's lattice planes lie up to 12.6 Å apart, so each k-point near a band edge was put on a line of 16 across the zone, at right angles to those planes. As a check, the sums were repeated with lines of half as many, and with a Fourier series that is smoother from one line to the next, each time with other random shifts. That changes the given tables of Seebeck coefficients and conductivities by 2% or less, with a coefficient's size taken as at least 86 μV/K and at most 500.", "The highest power factor is sought among the dopings of 10¹⁷ to 10²¹ per cm³ that give the coefficient the carriers' own sign, and leave the Fermi level within 0.5 eV of the gap. At 300 and 600 K it is still rising at one of those limits. At 300 and 600 K its coefficient is under 100 μV/K in size, so the carriers' own conduction of heat would leave a poor thermoelectric.", "The remaining notes are on the crystal's structure and ground state.", "At its size, the gap in r²SCAN+rVV10 is typically 20 to 40% too narrow, by our tests, and can be under half the real one."]}, "run_times": {"this_property": ["r²SCAN single point (18 atoms, 18 k-points): 29 s on 4 vCPUs (AMD EPYC).", "r²SCAN single point (18 atoms, 80 k-points): 26 s on 16 vCPUs (AMD EPYC).", "r²SCAN single point with band energies, 2 runs (18 atoms, 48 k-points): 47 s (bands at 21 k-points) and 56 s (bands at 108 k-points) on 16 vCPUs (AMD EPYC).", "r²SCAN+SOC single point with band energies, 3 runs (18 atoms, 40 k-points): from 83 s (bands at 32 k-points) to 4.4 min (bands at 159 k-points) on 16 vCPUs (AMD EPYC), summing to 8.3 min.", "r²SCAN+SOC single point with band energies, 5 runs (18 atoms, 40 k-points): from 4.2 min (bands at 141 k-points) to 12 min (bands at 140 k-points) on 16 vCPUs (Intel Xeon), summing to 36 min.", "BoltzTraP2, band interpolation and Boltzmann transport, 3 runs (18 atoms, 26 bands): from 15 s (492 irreducible k-points) to 30 s (918 irreducible k-points) on 4 vCPUs (Intel Xeon), summing to 69 s.", "Together these used 13 vCPU-hours."]}}